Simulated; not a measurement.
{"formula": "AgI3O8", "space_group": "Pnc2", "property": "point defect", "of": {"defect": "F on O's site", "site": ["O", "4c", 0.079, 0.2454, 0.4124]}, "method": {"name": "HSE06 supercell at one k-point, with the atoms held where r²SCAN left them after a search in PBEsol, and corrected for its size", "program": "VASP 6.6.1, with our DFT code for the band gap and the permittivities, and pydefect 0.10.1 for the correction"}, "notes": ["Only the nearest neighbours are listed, so longer bonds may be left out.", "The remaining notes are on the crystal's structure and ground state.", "r²SCAN puts Cu's and Ag's filled d levels too high, so such a compound's gap is typically 0.8 to 1.5 eV too narrow, and can close.", "With spin–orbit coupling a gap in r²SCAN is usually too narrow, so it needn't be nearer the real one than the gap without."], "caution": "Some of these results are doubtful; see the notes after them.", "structure": {"cell": {"a": 8.19, "b": 8.168, "c": 11.74}, "sites": [["Ag", "2a", 0, 0, 0], ["Ag", "2b", 0.5, 0, 0.028], ["I", "2a", 0, 0, 0.5731], ["I", "2b", 0.5, 0, 0.4507], ["I", "4c", 0.2542, 0.2192, 0.8221], ["I", "4c", 0.2717, 0.7445, 0.705], ["O", "4c", 0.0526, 0.1655, 0.67], ["O", "4c", 0.079, 0.2454, 0.4124], ["O", "4c", 0.2348, 0.5689, 0.6152], ["O", "4c", 0.2336, 0.5903, 0.0877], ["O", "4c", 0.2755, 0.0031, 0.8461], ["O", "4c", 0.3331, 0.5445, 0.8531], ["O", "4c", 0.4188, 0.2387, 0.4379], ["O", "4c", 0.4876, 0.7382, 0.1822]], "relaxed_in": "r²SCAN", "starting_structure": "a measured one from the Crystallography Open Database"}, "values": {"host_band_gap_eV": 3.73, "stable_charges": [1, -1], "transition_levels": [{"charges": "+1/-1", "above_valence_band_eV": 1.95, "below_conduction_band_eV": 1.77}]}, "ground_state": {"method": "r²SCAN", "program": "our DFT code", "energy_above_hull_meV_per_atom": 0, "magnetic_order": "none"}, "notes_on_the_results": {"notes": ["Charges from +1 to −1 were calculated, in a supercell of 96 atoms whose images lie 11.6 Å apart. There, at one mean-value k-point, away from Γ, VASP relaxed twelve defect structures with PBEsol, and then, with r²SCAN, the best at each charge that the defect held. A relaxation stops, often at its first step in the second functional, once it is predicted to gain under 4 meV more in the first or 8 meV in the second, and that gain is counted. One that runs out of steps may have up to 50 meV left. The size correction (after Kumagai and Oba) uses a static permittivity of 8 to 22 by axis. Of three sites it is on the one that is lowest at a charge of +1, by 0.30 and 0.35 eV in PBEsol. Its other charges were started only there, and on another site its levels may differ. Of the eight sites that O has, only three were calculated.", "VASP then ran HSE06 on four of the defect's structures and on the perfect cell, with the atoms held. Those are the states that were stable in r²SCAN or might become so, and the hybrid hasn't tested any other charge. The valence-band top is the perfect cell's highest level, moved by r²SCAN's step from its k-point to the true top, and the gap of 3.7 eV is HSE06's by our DFT code. These values leave out spin–orbit coupling, which narrows the ground state's gap by 0.22 eV.", "As the Fermi level rises through the gap, the defect's charge goes from +1 to −1. (+1/−1) lies 1.95 eV above the valence-band top and 1.77 eV below the conduction-band bottom. It takes more than one electron at once (negative U), and there the charge 0 lies 0.53 eV higher.", "Counting from the valence-band top, the study from r²SCAN's energies, in the same gap, has (+1/−1) at 1.91 eV.", "At a charge of +1, it has 1 I at 1.98 Å, where O had 1 I at 1.81 Å. At a charge of −1, it has 1 I at 2.13 Å, 1 Ag at 2.40 Å and 1 O at 2.59 Å, where O had 1 I at 1.81 Å and 1 Ag at 2.41 Å (of which 1 I is now 3.02 Å away), and lies 0.9 Å off the site.", "HSE06 often makes so wide a gap too narrow, by a few tenths of an eV or, in the widest, by over 2 eV, so levels may lie further from one edge or both than is given, and one just inside the true gap may be missed.", "The remaining notes are on the crystal's structure and ground state.", "The ground state's band edges weren't searched for again with spin–orbit coupling, so its gap with that may be too wide."], "on_the_method": {"known_error": "Twenty donors' levels were 0.13 eV from measured ones on average, but the eight deeper than 0.1 eV were 0.3 off and the worst 1.2."}}, "run_times": {"this_property": ["Our DFT code, r²SCAN single point (48 atoms, 18 k-points): 40 s on 4 vCPUs (AMD EPYC).", "Our DFT code, HSE06 single point with band energies (48 atoms, 18 k-points, bands at 2 k-points): 9.1 min on 32 vCPUs (AMD EPYC).", "Our DFT code, r²SCAN single point with band energies (48 atoms, 24 k-points, bands at 4 k-points): 23 s on 16 vCPUs (AMD EPYC).", "Our DFT code, r²SCAN DFPT Γ-point phonons, permittivity and Born charges with their ground state (48 atoms, 24 k-points, further k-points of its own for the field's response): 8.5 min on 16 vCPUs (AMD EPYC).", "pydefect, finite-size charge corrections, 17 runs: 1 to 3 s each on 4 vCPUs, summing to 41 s.", "Its runs, timed or not, include those on the perfect crystal, and the semilocal search for the defect's structures."]}}